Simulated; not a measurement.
{"formula": "Pd13S2", "space_group": "P-1", "property": "orbital make-up of the electronic states", "method": {"name": "r²SCAN, with Löwdin's projections of the states", "program": "our DFT code", "known_error": "In our tests on 61 crystals, our DFT code and VASP agreed within 0.05 eV on a centre and 1 point on a share nine times in ten, but another choice of orbitals often changes a share by 10 to 60% of itself, and typically moves a centre by 0.1 eV, or by 0.3 for an early metal's d and 0.7 for a metal's p."}, "notes": ["Our DFT code projects the states on free atoms' orbitals, made orthogonal by Löwdin's method, and our own script averages over energy, so counts and shares are approximate.", "A shell's centre is the mean energy of the middle 80% of its filled states, over all its element's atoms, and its marks are the means around their 10% and 90% points. Its count includes its share of the bonds, so a formally empty shell has one too.", "Energies are from the Fermi level, and states are counted down to −12 eV, or −17 for S 3p. A shell may have gaps between its marks, so its centre is a mean and needn't be a level. Weight in a distant band can pull a mark far out, and the centre too.", "Densities of states are of both spins, and are converged to about 5%, except beside narrow peaks and in dips. Those at the Fermi level are averaged over about 0.1 eV, so beside a steep edge they take in its tail.", "The rest of the states lies in shells that aren't named, such as most elements' outer s, or in no orbital, as between the atoms. Most metals' empty p shells aren't projected on, so their neighbours' counts and shares take in part of that weight."], "values": {"filled_shells": {"Pd 4d": {"electrons_per_atom": 9.3, "centre_eV": -2.65, "lower_mark_eV": -4.7, "upper_mark_eV": -0.8}, "S 3p": {"electrons_per_atom": 4.0, "centre_eV": -7.1, "lower_mark_eV": -7.9, "upper_mark_eV": -2.3}}, "states_at_the_fermi_level_per_eV_per_atom": 0.57, "mean_states_per_eV_per_atom_in_ranges_from_the_fermi_level": {"−1.5 to 0 eV": 1.43, "−0.3 to 0 eV": 0.63, "0 to 0.3 eV": 0.59, "0 to 1.5 eV": 0.4}, "shares_at_the_fermi_level_percent": {"Pd 4d": 72, "S 3p": 11, "the rest": 16}, "states_at_the_fermi_level_per_eV_per_atom_of_its_element": {"Pd 4d": 0.48, "S 3p": 0.49}}, "structure": {"cell": {"a": 4.964, "b": 6.594, "c": 7.755, "alpha": 66.51, "beta": 88.28, "gamma": 82.43}, "sites": [["Pd", "1a", 0, 0, 0], ["Pd", "2i", 0.0502, 0.5313, 0.3031], ["Pd", "2i", 0.2086, 0.0536, 0.6086], ["Pd", "2i", 0.2362, 0.6089, 0.9307], ["Pd", "2i", 0.289, 0.1876, 0.2134], ["Pd", "2i", 0.4142, 0.6609, 0.5738], ["Pd", "2i", 0.4549, 0.2328, 0.8596], ["S", "2i", 0.1946, 0.8386, 0.3024]], "relaxed_in": "r²SCAN", "starting_structure": "a calculated one from the Alexandria database"}, "ground_state": {"method": "r²SCAN", "program": "our DFT code", "energy_above_hull_meV_per_atom": 41, "magnetic_order": "none"}, "notes_on_the_results": {"notes": ["Within 1.5 eV of the Fermi level the density of states, per eV and atom and averaged over about 0.1 eV, is highest (1.85) at −0.80 eV. Within 1.5 eV of the Fermi level it is lowest (0.22) at +1.40 eV."]}, "run_times": {"this_property": ["Our DFT code, r²SCAN single point with density of states (15 atoms, 210 k-points, 1,540-point k-mesh for the density of states): 2.4 min on 16 vCPUs (AMD EPYC)."]}}